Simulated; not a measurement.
{"formula": "CsLiMgPo2", "space_group": "I-4m2", "property": "effective masses", "method": {"name": "r²SCAN+rVV10 without spin–orbit coupling or phonons, as the bare bands' conductivity masses, averaged over each edge's carriers at 300 K", "program": "The DFT code and BoltzTraP2 26.3.1", "known_error": "Without spin–orbit coupling, masses in compounds of Tl, Pb, Bi, Po or At can be far off, and in our tests on two lead chalcogenides were about four times the measured ones or more."}, "notes": ["A carrier's mass is the harmonic mean over directions.", "The distance to the next band is the least at one k-point, among the states within 0.1 eV of the edge.", "Spin–orbit coupling on its heavy atoms can change the masses markedly.", "Coordinates of k are in the reciprocal axes of the conventional cell.", "The remaining notes are on the crystal's structure and ground state.", "Nearly all the compounds of Po from which the hull is built are copies of like elements' compounds, so a missing competing phase is likelier than usual.", "Without spin–orbit coupling, the gap in r²SCAN+rVV10 of a compound of Pb, Bi or Po can be far wider than the real one, as it is in PbTe and Bi₂Te₃.", "With spin–orbit coupling a gap in r²SCAN+rVV10 is usually too narrow, so it needn't be nearer the real one than the gap without."], "structure": {"cell": {"a": 4.718, "c": 15.833}, "sites": [["Cs", "2a", 0, 0, 0], ["Li", "2c", 0, 0.5, 0.25], ["Mg", "2d", 0, 0.5, 0.75], ["Po", "4e", 0, 0, 0.3566]], "relaxed_in": "r²SCAN+rVV10", "starting_structure": "a guess, made by putting other elements into another crystal's structure, with its cell estimated from like compounds, by learned potentials and a fit to DFT's volumes"}, "values": {"electron_mass_mₑ": 0.17, "electron_masses_by_direction_mₑ": {"in the ab plane": 0.17, "along c": 0.18}, "electron_density_of_states_mass_mₑ": 0.17, "effective_density_of_conduction_states_at_300_K_per_cm3": 1.7e+18, "conduction_bottom_at": "Γ", "distance_to_the_next_conduction_band_eV": 0.88, "hole_mass_mₑ": 1.1, "hole_masses_by_direction_mₑ": {"in the ab plane": 2.0, "along c": 0.62}, "hole_density_of_states_mass_mₑ": 3.3, "effective_density_of_valence_states_at_300_K_per_cm3": 1.5e+20, "valence_top_at": "near k = (0.12, 0.12, 0)", "distance_to_the_next_valence_band_eV": 0.0}, "ground_state": {"method": "r²SCAN+rVV10", "program": "dft", "energy_above_hull_meV_per_atom": 0, "magnetic_order": "none"}, "run_times": {"this_property": ["r²SCAN+rVV10 single point with band energies, 3 runs (5 atoms, 75 k-points): from 11 s (bands at 1 k-point) to 38 s (bands at 154 k-points) on 4 vCPUs (Intel Xeon), summing to 66 s.", "r²SCAN+rVV10 single point with band energies, 4 runs (5 atoms, 75 k-points): from 13 s (bands at 252 k-points) to 36 s (bands at 320 k-points) on 16 vCPUs (Intel Xeon), summing to 80 s.", "BoltzTraP2, band interpolation and Boltzmann transport (5 atoms, 4 bands, 665 irreducible k-points): 14 s on 4 vCPUs (AMD EPYC).", "Together these used 27 vCPU-minutes."]}}